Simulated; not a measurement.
{"formula": "Cs2Re2S5", "space_group": "R-3c", "property": "Bader charges", "method": {"name": "r²SCAN+rVV10, with Bader's analysis of the density", "program": "our DFT code", "known_error": "In our tests on over 100 crystals, our DFT code's and VASP's mean charges of an element differed by 0.01 e in the median, and by about 0.3 e at most, in perchlorates, where our DFT code's match a calculation with all the electrons."}, "notes": ["Sites are numbered by element in the order of the structure's list, and are given only where an element's atoms differ by 0.05 e or more.", "A Bader charge is not an oxidation state: in a salt it's usually smaller, and in an alloy it also counts how the atoms share the space.", "Our own script averages the atoms' charges, and gives any maximum of the density on a bond between two like atoms of a non-metal or metalloid to those atoms.", "The values leave out spin–orbit coupling.", "The remaining notes are on the crystal's structure and ground state.", "The gap in r²SCAN+rVV10 is typically 20 to 30% too narrow, by our tests."], "caution": "The crystal's structure or ground state is in some doubt; see the notes after the results.", "values": {"mean_charges_e": {"Cs": 0.81, "Re": 0.98, "S": -0.72}, "charges_of_unlike_sites_e": {"S1": -1.47, "S2": -0.76, "S3": -0.75, "S4": -0.55}, "mean_basin_volumes_Å3": {"Cs": 38.1, "Re": 13.4, "S": 28.5}}, "structure": {"cell": {"a": 13.795, "c": 28.191}, "sites": [["Cs", "36f", 0.0274, 0.2085, 0.1784], ["Re", "36f", 0.0115, 0.1145, 0.5377], ["S", "6a", 0, 0, 0.25], ["S", "12c", 0, 0, 0.104], ["S", "36f", 0.0213, 0.212, 0.4651], ["S", "36f", 0.0174, 0.2505, 0.5953]], "relaxed_in": "r²SCAN+rVV10", "starting_structure": "a measured one from the Crystallography Open Database"}, "ground_state": {"method": "r²SCAN+rVV10", "program": "our DFT code", "energy_above_hull_meV_per_atom": 16, "magnetic_order": "none"}, "notes_on_the_results": {"notes": ["The basins leave out 5% of the cell, where the density is under 0.001 electrons per bohr³.", "The remaining notes are on the crystal's structure and ground state.", "The crystal's relaxation moved far from the starting structure."]}, "run_times": {"this_property": ["Our DFT code, r²SCAN+rVV10 single point with Bader charges (54 atoms, 3×3×3 k-mesh): 57 s on 16 vCPUs (Intel Xeon)."]}}